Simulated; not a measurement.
{"formula": "NiPtO2", "space_group": "R-3m", "property": "magnetic ordering temperature, exchange couplings and magnons", "method": {"name": "r²SCAN linear response, with a classical Monte Carlo", "program": "The DFT code and UppASD 6.0.2"}, "notes": ["The spins are turned slightly, with all the electrons free to relax, and the energy is mapped on E = −Σ J e·e over pairs of unit vectors, so a positive J favours parallel spins.", "The response leaves out the U with which the crystal was relaxed.", "The Curie–Weiss temperature is much rougher than an ordering temperature, and can have the wrong sign where couplings compete.", "A coupling's neighbours are the number of such pairs that an atom of its first site has, on average.", "The values leave out spin–orbit coupling.", "The remaining notes are on the crystal's structure and ground state.", "r²SCAN+U can choose the wrong magnetic order, or give one to a crystal that really has none."], "caution": "Some of these results are doubtful; see the notes after them.", "values": {"curie_temperature_K": 419, "mean_field_temperature_K": 498, "curie_weiss_temperature_K": 498, "model_keeps_the_order": true, "magnon_bandwidth_meV": 328, "spin_wave_stiffness_meV_Å2": 885, "exchange_stiffness_pJ_per_m": 8.3, "mean_spins_with_what_they_induce_μB": {"Ni": 1.02}, "chief_couplings": [{"pair": "Ni–Ni", "distance_Å": 2.89, "neighbours": 6, "J_meV": 12.0}, {"pair": "Ni–Ni", "distance_Å": 5.77, "neighbours": 6, "J_meV": 1.0}, {"pair": "Ni–Ni", "distance_Å": 6.23, "neighbours": 6, "J_meV": 5.1}, {"pair": "Ni–Ni", "distance_Å": 6.87, "neighbours": 6, "J_meV": 3.0}, {"pair": "Ni–Ni", "distance_Å": 7.45, "neighbours": 12, "J_meV": -0.24}]}, "structure": {"cell": {"a": 2.886, "c": 18.018}, "sites": [["Ni", "3a", 0, 0, 0], ["Pt", "3b", 0, 0, 0.5], ["O", "6c", 0, 0, 0.3918]], "relaxed_in": "r²SCAN+U (U = 2.4 eV on Ni)", "starting_structure": "a calculated one from the Materials Project"}, "ground_state": {"method": "r²SCAN+U", "program": "dft", "energy_above_hull_meV_per_atom": 2, "magnetic_order": "ferromagnetic"}, "notes_on_the_results": {"notes": ["An oxide or a halide without a gap is often a false metal, whose couplings can be far from the real crystal's.", "In this calculation it is a metal. The moment on Pt (0.17 μB) counts as induced, and not as a spin. Induced moments are by Hirshfeld's partitioning.", "All of one atom's couplings add up to: Ni +129 meV. The model fades them out between 12 and 24 Å, and each sum is of the faded ones, though the chief couplings are given whole.", "In the model this order is stable against every small turn, so no spiral, canting or other order lies lower.", "Moments this small change their size as they turn, which the model leaves out, so the temperatures may be wrong by a factor of two or more.", "The magnons are from linear spin-wave theory without anisotropy. Their stiffness is the geometric mean of three principal values that run from 590 to 2000 meV Å². The higher magnons would be broadened by the electrons' spin flips. The model holds these small moments at a fixed size, so its magnons may be far off.", "The response is on a k-mesh of 2,646 points, with a smearing of 0.1 eV.", "A metal's distant couplings converge slowly. In our test on 142 metals of up to 16 atoms, by the force theorem, a k-mesh 1.5 times as fine, with the couplings faded out by 36 Å, changed the mean-field temperature by a median 1%. It changed those stiffnesses and magnon speeds that we would give as values by a median 3%, and one in ten by over 14%, and it reversed the order's stability against small turns in 9 of the metals.", "The remaining notes are on the crystal's structure and ground state.", "The crystal comes out as a metal with its U, which suits insulators: a U favours moments, and an order of charges or orbitals that would open a gap can be missed."]}, "run_times": {"this_property": ["r²SCAN single point (4 atoms, 432 k-points, spin-polarised, light settings): 13 s on 4 vCPUs (Intel Xeon).", "r²SCAN single point with exchange couplings (4 atoms, 2,646 k-points, spin-polarised): 6.9 min on 4 vCPUs (Intel Xeon).", "UppASD, classical Heisenberg Monte Carlo temperature scan with the model's ground state and spin waves (1 spin and 652 couplings per cell, supercells of some thousands of spins): 6.2 min on 2 vCPUs (AMD EPYC).", "Together these used 41 vCPU-minutes."]}}